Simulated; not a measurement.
{"property": "capture of carriers at a defect's level", "host": "zinc-blende GaAs", "formula": "GaAs", "space_group": "F-43m", "defect": "Mg on a site of Ga next to Zn on a site of Ga", "symbol": "Mg_Ga–Zn_Ga", "level": "(-1/-2)", "series": ["Capture at the levels of Mg_Ga–Zn_Ga in zinc-blende GaAs", "Capture at the (-1/-2) level of Mg_Ga in zinc-blende GaAs, alone and with a neighbouring defect", "Capture at the (-1/-2) level of Zn_Ga in zinc-blende GaAs, alone and with a neighbouring defect"], "method": "Every value is calculated by DFT, and not measured, in our plane-wave PAW DFT code. Each is under its method's name: the screened hybrid HSE06; DD-r²SCAN, which is r²SCAN with a share of 1/ε∞ = 0.086 of unscreened exact exchange; the middle-range hybrid HISS; or plain r²SCAN, whose gap is too narrow. The cell has 216 sites, on r²SCAN's lattice, with one mean-value k-point and smooth cutoffs centred on 300 eV (HSE06 and HISS) and 360 eV (DD-r²SCAN and r²SCAN). The defect's runs and the band edges take large frozen cores for As. Each charge's start came from a search of many sites, shapes and spins in r²SCAN and HSE06, on an earlier build. HSE06 relaxed those starts. To find two states that a downhill path joins, one charge's structure is then given the other charge and relaxed. Each method relaxed both states at those spins, and followed each along the line through the minima, with closed shells kept unpolarised. Lower electronic states were searched for at both minima's structures, and not at the other points. The points take a looser SCF tolerance than the default, which moved a test's energy by under 0.2 meV. Where the carrier leaves its orbital on the defect, the difference of the two curves is extended as a straight line. Levels have Kumagai and Oba's correction (Phys. Rev. B 89, 195205), and count from that method's own band edges. The ions beyond the cell are added, as a second vibration that a point charge displaces, to the relaxation energies, Huang–Rhys factors, light, barriers and cross-sections. Cross-sections follow Alkauskas, Yan and Van de Walle (Phys. Rev. B 90, 075202), on each method's anharmonic curves. All take HSE06's electron–phonon coupling with the bands within 26 meV of the edge, uncorrected for the cell's charge, and a point charge's Sommerfeld factor at HSE06's harmonic mean mass. That analysis is by our own code. There is no spin–orbit coupling, dispersion term, vibrational entropy or narrowing of the gap by vibrations.", "lab_check": {"result": "This kind missed most of the marks that were set before it was compared with measurements. Only its levels passed. The figures are HSE06's, mostly for Si, Ge and GaN, and no gate oxide or silicon nitride was checked.", "levels": "Passed in HSE06 and DD-r²SCAN, and missed in the other two. 55 of 57 were found, and missed by 0.13 eV on average (10% of the gap), and by up to 0.67. DD-r²SCAN's missed by 0.13, HISS's by 0.18 and r²SCAN's by 0.28. Differences within a host missed by 0.14 eV, which is 90% of their mean size, though those over 0.2 eV had the right sign in 93% of pairs. The only three in oxides (Ga₂O₃ and ZnO) were all about 0.4 eV too shallow (34 to 71% of their depth). HSE06's gaps of GaN and AlN are 8% too narrow, and the other hybrids' 5 to 16% too wide. Oxides' gaps may be further off.", "relaxation_energies": "Missed. 20 were too large by 0.17 eV on average (53% of the measured mean), as an offset and not a factor, and the other hybrids' were larger still. In GaN about 0.07 eV of that comes from how the measured ones are defined. Changes within a host were good to 28%, and those over 0.1 eV had the right sign in 96% of pairs. Ten phonon energies were 37% too low, largely as they leave out the ions beyond the cell.", "light": "Missed. All 16 energies were too low, by 0.45 eV on average (17%; DD-r²SCAN's missed by 12% and HISS's by 11%) and by up to 1.3 in ZnO, though changes over 0.2 eV within a host all had the right sign. Ten widths in GaN were within 11% on average, but their order was unreliable.", "cross_sections": "Missed badly. 30 of 44 got a value. The 16 that release under three times their relaxation energy were off by a median factor of 10, and by up to 10⁵. The other 14 were off by a median factor of about 6,000, and by up to 10¹⁰ or more, nearly all too low, as were all 7 at attractive centres.", "barriers": "Missed. The cross-sections' own had a value for only 11, which missed by 0.02 eV on average, or as much as their size. Of the 16 classical barriers on the curves, 8 were under 0.1 eV, and the rest were 0.12 to 2.3 eV. So a high barrier or a small cross-section here doesn't show that the real capture is slow."}, "known_error": "A random sample, of 69 levels of 25 defects, was repeated in HSE06 in a cell about twice as large, at one k-point. In gaps over 2 eV the levels moved by 0.3% of the gap on average, the relaxation energies by 1.5% of their mean and the barriers by 5% of theirs. In narrower gaps those were 1.3%, 7% and 27%, the last mostly in a few cases. Cross-sections typically moved under twofold, but at worst by over 10⁵ (in Ge). By the later, fuller set of those repeats, about one in nine distances between the minima, and one in seven Huang–Rhys factors, moved by 10% or more. Searching 26 crossings in all coordinates changed their barriers by about 20% of their mean, and lowered 5 by over 0.1 eV. In a small cell, VASP's HSE06 repeated 172 sums of the two relaxation energies to 0.3% of their mean in the wider gaps, and to 0.5% in the narrower. In one more it ended in another electronic state, and was 55% higher. A barrier that rests on an extended curve is rough. Searching 61 defects again, with three times the random moves, found a lower state at 7 of their 183 stable charges (4%).", "definitions": "Q is the mass-weighted distance along the straight line from the higher charge's minimum (x = 0) to the lower's (x = 1). A charge's relaxation energy is its energy at the other's structure above its own minimum. Its phonon energy is from the cell's curvature along Q about that minimum, and its Huang–Rhys factor counts the phonons in its relaxation. A barrier on the curves is the least classical energy at which the two states meet, with the carrier at its band's edge. Tunnelling or a crossing off the line can make a real activation energy far lower, and a repulsive centre's field adds to it. Marcus's is (released − λ)²/4λ, for the mean relaxation energy λ, where the two are within twofold. A capture is inverted if it releases more than the final charge's relaxation energy. Light's energies are vertical ones, between the level and that band's edge. They're given where they lie in the gap and both charges keep the carrier on the defect, and don't show that it glows. A width is at half height, for a Gaussian. It takes one vibration along the line for all those in the cell, and so is narrower than they would give wherever soft and stiff ones both take part. A cross-section is for direct capture by many phonons alone, into one final structure, and is the coefficient over √(3kT/m), with the density-of-states mass. It leaves out capture through excited or hydrogen-like states, other vibrations, Auger capture and light, so a real one can be far larger. The carrier is taken to be in its band, though many oxides trap holes by themselves. A host's atom between the sites, with an empty site beside it, has sometimes just swung aside by about 1 Å, with its bonds whole. A small v is a vacancy.", "notes_with_values_in_HSE06_unless_they_name_another_method": ["Some of these results are doubtful; see the notes after them."], "band_gap_eV": {"HSE06": 1.35, "DD-r²SCAN": 1.35, "HISS": 1.72, "r²SCAN": 0.96}, "level_above_valence_band_eV": {"HSE06": 0.27, "HISS": 0.31}, "distance_between_the_minima_u½Å": {"HSE06": 1.28, "HISS": 1.85}, "longest_move_of_an_atom_Å": {"HSE06": 0.07, "HISS": 0.1}, "part_of_each_relaxation_energy_from_ions_beyond_the_cell_eV": 0.01, "states": [{"charge": -1, "net_spin_μB": 1, "structure_in_HSE06": "One Zn lies on a 4-fold site of Ga, with 4 As at 2.44 to 2.47 Å. One Mg lies on a 4-fold site of Ga, with 4 As at 2.54 to 2.56 Å. Those two atoms are 3.95 Å apart.", "relaxation_is_a_rough_one_from_an_extended_curve_in": "HISS", "relaxation_energy_eV": {"HSE06": 0.04, "HISS": 0.08}, "phonon_energy_meV": {"HSE06": 12, "HISS": 12}, "Huang_Rhys_factor": {"HSE06": 2.8, "HISS": 6.0}}, {"charge": -2, "net_spin_μB": 0, "structure_in_HSE06": "One Zn lies on a 4-fold site of Ga, with 4 As at 2.41 to 2.46 Å. One Mg lies on a 4-fold site of Ga, with 4 As at 2.51 to 2.55 Å. Those two atoms are 3.99 Å apart.", "relaxation_energy_eV": {"HSE06": 0.06, "HISS": 0.13}, "phonon_energy_meV": {"HSE06": 16, "HISS": 17}, "Huang_Rhys_factor": {"HSE06": 3.4, "HISS": 7.1}}], "electron_capture": {"reaction": "Mg_Ga–Zn_Ga(-1) + e⁻ → Mg_Ga–Zn_Ga(-2)", "centre": "repulsive", "energy_released_eV": {"HSE06": 1.08, "HISS": 1.41}, "barrier_rests_on_an_extended_curve_in": "HSE06 and HISS", "barrier_on_the_curves_eV": {"HSE06": "1.6 to over 2.5, by where the extension begins", "HISS": 1.61}, "Marcus's_barrier_eV": {"HSE06": "over 2.5", "HISS": "over 2.5"}, "emitted_light_eV": {"HSE06": 1.02, "HISS": 1.28}, "its_width_at_0_K_eV": {"HSE06": 0.09, "HISS": 0.13}, "absorbed_light_that_frees_the_carrier_eV": {"HSE06": 1.12}, "doubts_on_the_cross_section": "The coupling along the line is very weak, as it is where symmetry forbids it, so other vibrations, or a band just past the edge, may carry the capture.", "direct_multiphonon_cross_section_at_300_K_cm²": {"HISS": "under 1e-24"}, "in_HSE06": {"coupling_eV_per_u½Å": 0.0002, "coupling_taken_at": "Mg_Ga–Zn_Ga(-1)", "Sommerfeld_factor_at_300_K": 0.24}}, "hole_capture": {"reaction": "Mg_Ga–Zn_Ga(-2) + h⁺ → Mg_Ga–Zn_Ga(-1)", "centre": "attractive", "energy_released_eV": {"HSE06": 0.27, "HISS": 0.31}, "barrier_rests_on_an_extended_curve_in": "HSE06 and HISS", "barrier_on_the_curves_eV": {"HSE06": 0.38, "HISS": 0.17}, "Marcus's_barrier_eV": {"HSE06": 0.22, "HISS": 0.1}, "emitted_light_eV": {"HSE06": 0.22}, "its_width_at_0_K_eV": {"HSE06": 0.07}, "absorbed_light_that_frees_the_carrier_eV": {"HSE06": 0.33, "HISS": 0.44}, "no_cross_section": "No usable electron–phonon coupling was obtained."}, "agreement_between_methods": {"the_level_lies": {"in the gap's lower half": "HSE06 and HISS"}, "the_electron's_capture_is": {"inverted": "HSE06 and HISS"}, "the_hole's_capture_is": {"inverted": "HSE06 and HISS"}, "range_of_λ_among_the_hybrids_as_percent_of_its_mean": 66}, "atoms_in_HSE06": {"orbital_that_takes_the_carrier": "By Löwdin's projections at x = 0.5 and one k-point, which can make like atoms differ, it has 14% on As1 (mostly p) and 8% on As4 (mostly p), and 32% on the half of the atoms that is furthest from the defect.", "bonds_and_near_distances_that_change_most_Å_from_-1_to_-2": ["As1–Mg1 2.563 → 2.512", "As4–Zn1 2.472 → 2.440", "Ga1–As4 2.443 → 2.419", "As1–Zn1 2.435 → 2.413", "As3–Zn1 2.437 → 2.456", "As2–Zn1 2.436 → 2.455"], "columns": "atom | place at x = 0, in Å from the defect's middle | move to x = 1, in Å | moments at x = 0 and 1, in μB | Bader charges likewise", "nearest_atoms": ["Zn1 | -0.02 1.40 1.40 | 0.06 0.00 0.00 | 0.03 0.00 | 0.59 0.60", "Mg1 | 0.02 -1.40 -1.40 | 0.02 -0.02 -0.02 | 0.02 0.00 | 1.56 1.57", "As1 | 1.53 0.07 0.07 | -0.05 -0.04 -0.04 | 0.16 0.00 | -1.01 -1.08", "As2 | -1.41 -0.02 2.81 | 0.01 0.01 -0.01 | 0.01 0.00 | -0.80 -0.81", "As3 | -1.41 2.81 -0.03 | 0.01 -0.01 0.01 | 0.01 0.00 | -0.80 -0.81", "As4 | 1.44 2.81 2.81 | -0.02 0.02 0.01 | 0.08 0.00 | -0.77 -0.80", "As5 | -1.45 0.04 -2.89 | 0.00 -0.01 0.00 | 0.01 0.00 | -1.06 -1.06", "As6 | -1.45 -2.88 0.04 | -0.01 0.00 -0.01 | 0.01 0.00 | -1.06 -1.06", "As7 | 1.48 -2.88 -2.88 | -0.01 -0.02 -0.02 | 0.04 0.00 | -1.03 -1.05", "Ga1 | 0.02 4.22 4.21 | 0.02 0.02 0.01 | 0.01 0.00 | 0.80 0.81"]}, "curves_in_HSE06": {"columns": "x | Q in u½Å | the cell's energy in eV above its own minimum, of Mg_Ga–Zn_Ga(-1) | of Mg_Ga–Zn_Ga(-2). Brackets mark a point that the curve leaves out, as one charge's electrons are changing their state there or before it, and a dash one that wasn't obtained.", "points": ["-8.81 | -11.31 | 2.578 | –", "-6.48 | -8.32 | 1.395 | (2.355)", "-4.37 | -5.60 | 0.618 | (1.268)", "-2.18 | -2.81 | 0.147 | 0.464", "0.00 | 0.00 | 0.000 | 0.047", "0.25 | 0.32 | 0.002 | 0.027", "0.50 | 0.64 | 0.007 | 0.012", "0.75 | 0.96 | 0.016 | 0.003", "1.00 | 1.28 | 0.030 | 0.000", "2.72 | 3.49 | (0.219) | 0.143", "4.51 | 5.79 | – | 0.606", "6.30 | 8.09 | – | 1.407", "8.15 | 10.47 | – | 2.607"]}, "host_crystal": {"primitive_cell_Å": ["2.8340 -2.8341 0.0000", "-2.8340 0.0000 -2.8340", "2.8340 2.8341 0.0000"], "supercell_matrix": [[3, 6, 3], [3, 0, 3], [3, 0, -3]], "nearest_image_Å": 17, "means_over_directions_in_r²SCAN": {"optical_permittivity": 11.67, "static_permittivity": 13.6, "mean_longitudinal_optical_phonon_meV": 36}, "masses_of_one_band_and_valley_in_HSE06": {"electron": {"density_of_states": 0.061, "harmonic_mean": 0.061}, "hole": {"density_of_states": 0.58, "harmonic_mean": 0.13}}}, "notes_on_the_results": {"notes_with_values_in_HSE06_unless_they_name_another_method": ["In the search for starts this pair at -2 lay above its separated parts at every Fermi level, so there it isn't bound, and would last only while they can't move.", "In HSE06 part of the carrier's orbital lies far from the defect's middle, so its values may depend on the cell's size.", "In DD-r²SCAN and r²SCAN a carrier spread over the cell on relaxing, so there are no values.", "In this host bonds that should be equal can come out slightly unequal. "]}, "run_times": ["HSE06 relaxation and search for lower electronic states in our DFT code, 3 runs (216 atoms): 27 to 33 s each on one H100.", "HSE06 in our DFT code: both charges' relaxations, the points of both curves, and the searches for lower electronic states (216 atoms): 270 s on one H100.", "HSE06 relaxation of the perfect supercell, and band edges in the primitive cell, in our DFT code (216 atoms): 13 s on one H200.", "HSE06 electron–phonon couplings with the band edges in our DFT code (216 atoms): 166 s on one H100.", "DD-r²SCAN in our DFT code: both charges' relaxations, the points of both curves, and the searches for lower electronic states (216 atoms): 295 s on one H100.", "DD-r²SCAN relaxation of the perfect supercell, and band edges in the primitive cell, in our DFT code (216 atoms): 17 s on one H100.", "HISS in our DFT code: both charges' relaxations, the points of both curves, and the searches for lower electronic states (216 atoms): 292 s on one H100.", "HISS relaxation of the perfect supercell, and band edges in the primitive cell, in our DFT code (216 atoms): 24 s on one H100.", "r²SCAN in our DFT code: both charges' relaxations, the points of both curves, and the searches for lower electronic states (216 atoms): 1,775 s on 32 vCPUs (Intel Xeon 6975P-C).", "r²SCAN relaxation of the perfect supercell, and band edges in the primitive cell, in our DFT code (216 atoms): 34 s on 32 vCPUs (AMD EPYC)."]}